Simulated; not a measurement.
{"formula": "FeGeOTe", "space_group": "P2_12_12_1", "property": "magnetic ordering temperature, exchange couplings and magnons", "method": {"name": "r²SCAN linear response, with a classical Monte Carlo", "program": "The DFT code and UppASD 6.0.2"}, "notes": ["The spins are turned slightly, with all the electrons free to relax, and the energy is mapped on E = −Σ J e·e over pairs of unit vectors, so a positive J favours parallel spins.", "The magnons are from linear spin-wave theory without anisotropy.", "The Curie–Weiss temperature is much rougher than an ordering temperature, and can have the wrong sign where couplings compete.", "A coupling's neighbours are the number of such pairs that an atom of its first site has, on average.", "With the same couplings, quantum spins S would have mean-field and Curie–Weiss temperatures (S + 1)/S times as large as these classical ones.", "The values leave out spin–orbit coupling.", "The remaining notes are on the crystal's structure and ground state.", "r²SCAN can choose the wrong magnetic order, or give one to a crystal that really has none."], "caution": "Some of these results are doubtful; see the notes after them.", "values": {"neel_temperature_K": 301, "mean_field_temperature_K": 440, "curie_weiss_temperature_K": -491, "model_keeps_the_order": true, "magnon_bandwidth_meV": 60, "fastest_magnon_speed_km_per_s": 31, "slowest_magnon_speed_km_per_s": 22, "mean_spins_with_what_they_induce_μB": {"Fe": 3.77}, "chief_couplings": [{"pair": "Fe–Fe", "distance_Å": 3.03, "neighbours": 2, "spins": "opposed", "J_meV": -21.5}, {"pair": "Fe–Fe", "distance_Å": 5.32, "neighbours": 2, "spins": "parallel", "J_meV": -1.0}, {"pair": "Fe–Fe", "distance_Å": 5.58, "neighbours": 2, "spins": "opposed", "J_meV": -31.3}, {"pair": "Fe–Fe", "distance_Å": 6.71, "neighbours": 2, "spins": "opposed", "J_meV": -6.2}, {"pair": "Fe–Fe", "distance_Å": 6.71, "neighbours": 2, "spins": "parallel", "J_meV": 0.1}, {"pair": "Fe–Fe", "distance_Å": 8.37, "neighbours": 2, "spins": "parallel", "J_meV": -1.1}]}, "structure": {"cell": {"a": 5.89, "b": 6.709, "c": 8.374}, "sites": [["Fe", "4a", 0.0305, 0.1964, 0.0041], ["Ge", "4a", 0.0632, 0.6468, 1.026], ["O", "4a", 0.2375, 0.4178, 1.0142], ["Te", "4a", 0.255, 0.0178, 0.749]], "relaxed_in": "r²SCAN", "starting_structure": "a calculated one from the Open Quantum Materials Database"}, "ground_state": {"method": "r²SCAN", "program": "dft", "energy_above_hull_meV_per_atom": 229, "magnetic_order": "antiferromagnetic"}, "notes_on_the_results": {"notes": ["In this calculation it is an insulator, with a gap of 0.46 eV. That is judged on a k-mesh, between whose points so narrow a gap may close.", "All of one atom's couplings add up to: Fe +114 meV. In such a sum each counts as positive where it favours this order. The model fades them out between 7 and 14 Å, and each sum is of the faded ones, though the chief couplings are given whole. In the model, parallel spins lie 120 meV per spin above this order, with the structure held.", "In the model this order is stable against every small turn, so no spiral, canting or other order lies lower.", "The response is on a k-mesh of 96 points, with a smearing of 0.05 eV.", "For Cr, Mn, Fe and Ni, r²SCAN's couplings are usually too strong (judging by Alaei et al., arXiv:2504.15764). Classical spins order too low, which partly hides that in the temperature.", "The remaining notes are on the crystal's structure and ground state.", "Without a U, the gap in r²SCAN of a compound with moments on an open d shell can be several times too narrow."]}, "run_times": {"this_property": ["r²SCAN single point (16 atoms, 48 k-points, spin-polarised, light settings): 40 s on 4 vCPUs (AMD EPYC).", "r²SCAN single point with exchange couplings (16 atoms, 96 k-points, spin-polarised): 4.9 min on 16 vCPUs (Intel Xeon).", "UppASD, classical Heisenberg Monte Carlo temperature scan with the model's ground state and spin waves (4 spins and 280 couplings per cell, supercells of some thousands of spins): 2.2 min on 2 vCPUs (AMD EPYC).", "Together these used 85 vCPU-minutes."]}}